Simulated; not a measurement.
{"formula": "KNi2Se2", "space_group": "I4/mmm", "property": "Bader charges", "method": {"name": "r²SCAN, with Bader's analysis of the density", "program": "our DFT code", "known_error": "In our tests on over 100 crystals, our DFT code's and VASP's mean charges of an element differed by 0.01 e in the median, and by about 0.3 e at most, in perchlorates, where our DFT code's match a calculation with all the electrons."}, "notes": ["A Bader charge is not an oxidation state: in a salt it's usually smaller, and in an alloy it also counts how the atoms share the space.", "Our own script averages the atoms' charges, and gives any maximum of the density on a bond between two like atoms of a non-metal or metalloid to those atoms.", "Electrons between the atoms, as in an electride, count as an atom's unless the density has a maximum there.", "The remaining notes are on the crystal's structure and ground state.", "r²SCAN can give a metal moments that are too large, or that the real one lacks, and can choose the wrong order."], "structure": {"cell": {"a": 3.818, "c": 13.838}, "sites": [["K", "2a", 0, 0, 0], ["Ni", "4d", 0, 0.5, 0.25], ["Se", "4e", 0, 0, 0.3542]], "relaxed_in": "r²SCAN", "starting_structure": "a measured one from the Crystallography Open Database"}, "values": {"mean_charges_e": {"K": 0.8, "Ni": 0.39, "Se": -0.79}, "mean_basin_volumes_Å3": {"K": 20.1, "Ni": 12.7, "Se": 27.7}}, "ground_state": {"method": "r²SCAN", "program": "our DFT code", "energy_above_hull_meV_per_atom": 39, "magnetic_order": "ferromagnetic"}, "run_times": {"this_property": ["Our DFT code, r²SCAN single point with Bader charges (5 atoms, 972 k-points, spin-polarised): 48 s on 4 vCPUs (AMD EPYC)."]}}